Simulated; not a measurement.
{"formula": "Cu4Au5In", "space_group": "P4/mmm", "property": "optical response and colour of a metal", "method": {"name": "r²SCAN", "program": "dft", "known_error": "In our tests on 21 metals, its reflectance near 633 nm missed the measured one by 4 percentage points in the median, but by 19 to 28 in copper, TiN and AuAl₂, and in an earlier test by 38 in VN."}, "notes": ["The spectrum is that of independent particles, without local fields or spin–orbit coupling. The free electrons' damping isn't calculated, but taken as 0.1 eV. The transitions between bands are smeared by 0.1 eV, and their lifetimes, which would smooth peaks and dips, are left out.", "A reflectance is a flat surface's at normal incidence, and the colour is that of its mirror reflection in daylight. They and ε are means over polarisations. The film is free-standing and has that mean ε, and the sunlight is AM1.5G. The sphere is far smaller than the wavelength, and a value for a range is a mean over photon energy.", "r²SCAN puts the filled d bands of Cu and Au too high, so any transitions from them begin too low, in a true metal by some tenths of an eV.", "The lowest plasmon is taken as the first energy at which ε₁ rises through zero with an ε₂ under 2, or under 5 if that zero is sharp."], "structure": {"cell": {"a": 3.189, "c": 15.275}, "sites": [["Cu", "2g", 0, 0, 0.0939], ["Cu", "2g", 0, 0, 0.2806], ["Au", "1c", 0.5, 0.5, 0], ["Au", "2h", 0.5, 0.5, 0.1871], ["Au", "2h", 0.5, 0.5, 0.3765], ["In", "1b", 0, 0, 0.5]], "relaxed_in": "r²SCAN", "starting_structure": "a calculated one from the Alexandria database"}, "values": {"unscreened_plasma_energy_of_free_electrons_eV": 7.87, "least_unscreened_plasma_energy_over_polarisations_eV": 7.0, "polarisation_of_plasmon_and_onset": "across c", "lowest_plasmon_eV": null, "interband_onset_eV": null, "reflectance_percent": {"450 nm": 54, "550 nm": 67, "633 nm": 79, "650 nm": 81}, "permittivity_at_633_nm": {"ε1": -13, "ε2": 7.3}, "interband_ε2": {"0.5 eV": 84, "0.75 eV": 48, "1 eV": 26, "1.25 eV": 12, "1.5 eV": 5.9, "2 eV": 6.6, "3 eV": 7.9, "5 eV": 4.7}, "plasmonic_quality_−ε1/ε2_at_633_nm": 1.8, "colour_CIELAB": {"L*": 86, "a*": 2, "b*": 12, "C*": 12}, "sunlight_absorbed_by_an_opaque_piece_percent": 20, "daylight_through_a_10_nm_film_percent": 39, "width_of_hyperbolic_range_eV": 0.0, "absorption_of_a_small_sphere_in_water_um2_per_um3": {"400 to 700 nm": 25, "700 to 1350 nm": 1.4}, "mean_interband_ε2_from_800_to_2500_nm": 31}, "ground_state": {"method": "r²SCAN", "program": "dft", "energy_above_hull_meV_per_atom": 35, "magnetic_order": "none"}, "notes_on_the_results": {"notes": ["The free electrons' plasma energy is 7.87 eV (8.3 across c and 7.0 along c). The plasmon is given for light polarised across c, where the crystal conducts best. That polarisation's ε₁ first rises through zero at 8.86 eV, but with an ε₂ of 2.7 that is too damped to count as a plasmon. With such a loss a zero counts only if its width is under a fifth of its energy, and this one's width is more than that energy. That polarisation has no plasmon up to 22 eV.", "Up to 8 eV, the mean ε₂ of the transitions between bands has a local peak of 8.5 at 2.3 eV. For light polarised across c, the ε₂ of the transitions between bands is already over 1 at 0.3 eV, the lowest energy that is looked at, so no onset is given.", "The absorption of a small sphere of it in water has no strong, clear peak between 0.5 and 5 eV, but rises to 87 μm² per μm³ by 5 eV. The sphere's plasmon needs ε₁ near −3.5 and a small ε₂.", "From 7.70 eV to 8 eV, the highest that is looked at, ε₁ is negative for one polarisation and positive for another. But to count as hyperbolic it has to be larger in size than ε₂ in both, and no such range is 0.05 eV wide. Within that stretch it comes nearest at 7.96 eV, where ε is −0.14 + 3.2i across c and 0.06 + 3.4i along c."]}, "run_times": {"this_property": ["r²SCAN single point with independent-particle optics (10 atoms, 392 k-points, 144 bands, k·p interpolation between the k-points): 2.0 min on 4 vCPUs (AMD EPYC)."]}}